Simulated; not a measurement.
{"formula": "MoSe2", "space_group": "R3m", "property": "point defect", "of": {"defect": "N on Se's site", "site": ["Se", "3a", 0, 0, 0.2489]}, "method": {"name": "HSE06 supercell at one k-point, with the atoms held where r²SCAN+rVV10 left them after a search in PBEsol, and corrected for its size", "program": "VASP 6.6.1, with our DFT code for the band gap and the permittivities, our DFT code for the step to the valence-band top, and pydefect 0.10.1 for the correction", "known_error": "Only two deep acceptors' levels were checked, which were 0.06 and 0.13 eV deeper than measured. Any check of this hybrid's levels against measurement, here or in the notes, used r²SCAN's step from the supercell's highest filled level to the valence-band top. None was repeated with the hybrid's own step, which is used here. That step is calculated in our DFT code, and is taken to be the same in VASP."}, "notes": ["Charges from +1 to −1 were calculated, in a supercell of 48 atoms whose images lie 10.1 Å apart. There, at one mean-value k-point, away from Γ, VASP relaxed seven defect structures with PBEsol, and then, with r²SCAN+rVV10, the best at each charge that the defect held. A relaxation stops, often at its first step in the second functional, once it is predicted to gain under 4 meV more in the first or 8 meV in the second, and that gain is counted. One that runs out of steps may have up to 50 meV left. The size correction (after Kumagai and Oba) uses a static permittivity of 6.9 to 16.4 by axis. Of two sites it is on the one that is lowest at a charge of −1, by 0.01 eV in PBEsol. Its other charges were started only there, and on another site its levels may differ.", "Only the nearest neighbours are listed, so longer bonds may be left out."], "caution": "Some of these results are doubtful; see the notes after them.", "values": {"host_band_gap_eV": 1.41, "stable_charges": [0, -1], "transition_levels": [{"charges": "0/-1", "above_valence_band_eV": null, "below_conduction_band_eV": null}]}, "structure": {"cell": {"a": 3.308, "c": 19.602}, "sites": [["Mo", "3a", 0, 0, 0], ["Se", "3a", 0, 0, 0.2489], ["Se", "3a", 0, 0, 0.4178]], "relaxed_in": "r²SCAN+rVV10", "starting_structure": "a calculated one from the Open Quantum Materials Database"}, "ground_state": {"method": "r²SCAN+rVV10", "program": "our DFT code", "energy_above_hull_meV_per_atom": 0, "magnetic_order": "none"}, "notes_on_the_results": {"notes": ["VASP then ran HSE06 on three of the defect's structures and on the perfect cell, with the atoms held. Those are the states that were stable in r²SCAN or might become so, and the hybrid hasn't tested any other charge. The valence-band top is the perfect cell's highest level, moved by HSE06's own step from its k-point to the true top, and the gap of 1.4 eV is HSE06's by our DFT code. The step from the perfect cell's highest filled level to the valence-band top is 0.47 eV, by two HSE06 runs in our DFT code on r²SCAN+rVV10's structures: the perfect supercell at its one k-point, and the crystal's own cell on a k-mesh. Having only one k-point shifts that level, usually downwards through the exact exchange, and counting the step from it cancels that error.", "A carrier that is widely spread in r²SCAN isn't shown to be localised in the hybrid. In so small a cell its exchange with itself and the size correction then make its level too deep, so that isn't settled. In our tests such acceptors came out 0.15 to 0.35 eV deeper than measured.", "As the Fermi level rises through the gap, the defect's charge goes from 0 to −1. (0/−1) isn't settled, and came out 0.36 eV above the valence-band top and 1.05 eV below the conduction-band bottom. No positive state was found to be stable in the gap (though the crossing (+1/0) lies only 0.09 eV inside the valence band).", "At a charge of −1, it has 3 Mo at 2.00 Å, where Se had 3 Mo at 2.53 Å, and lies 0.8 Å off the site. At a charge of 0, with one unpaired electron and 43% of the atoms' spin on one N and two Mo, it has 3 Mo at 2.00 Å, where Se had 3 Mo at 2.53 Å, and lies 0.8 Å off the site.", "The remaining notes are on the crystal's structure and ground state.", "At its size, the gap in r²SCAN+rVV10 is typically 20 to 40% too narrow, by our tests, and can be under half the real one."]}, "run_times": {"this_property": ["Our DFT code, r²SCAN single point, 2 runs (3 atoms): 2 s (196 k-points) and 3 s (722 k-points) on 4 vCPUs (AMD EPYC).", "Our DFT code, r²SCAN single point with band energies, 4 runs (3 atoms): from 3 s (196 k-points, bands at 19 k-points) to 4 s (432 k-points, bands at 4 k-points) on 4 vCPUs (AMD EPYC), summing to 14 s.", "Our DFT code, HSE06 single point with band energies (3 atoms, 256 k-points, bands at 4 k-points): 20 s on 16 vCPUs (AMD EPYC).", "Our DFT code, r²SCAN DFPT Γ-point phonons, permittivity and Born charges with their ground state (3 atoms, 256 k-points, 256-point k-mesh for the density and further k-points of its own for the field's response): 13 s on 4 vCPUs (AMD EPYC).", "pydefect, finite-size charge corrections, 9 runs: 2 to 3 s each on 4 vCPUs (AMD EPYC), summing to 23 s.", "Our DFT code, HSE06 single point of the perfect supercell for the step to the valence-band top (48 atoms, 1 k-point): 38 s on 16 vCPUs (Intel Xeon).", "Our DFT code, HSE06 single point with band edges for the step to the valence-band top (3 atoms, 324 k-points): 8 s on 16 vCPUs (Intel Xeon).", "Its runs, timed or not, include those on the perfect crystal, and the semilocal search for the defect's structures."]}}